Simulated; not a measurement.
{"formula": "LaNiCuSi2", "space_group": "P4/nmm", "property": "surface energy and work function", "of": {"face": "(0 0 1)", "terminations": ["Ni, with 2 Si at 1.14 Å beneath it as cut", "La, with Si at 1.15 Å beneath it as cut"]}, "method": {"name": "r²SCAN on a slab", "program": "dft", "known_error": "In our r²SCAN tests, work functions were 0.2 eV too low on average and up to 0.7 (37 faces of 16 crystals), and five elements' mean surface energies within 21% of measurement; compounds' are untested."}, "notes": ["The slab has no spin, so any moment that Ni would take up at the face is left out.", "The surface stress is rough: in our test on one face of a metal, it went from 0.8 to 1.9 N/m with the mesh and the thickness.", "The cut breaks 23.7 La–Ni (3.17 Å), 23.7 La–Si (3.17 Å) and 5.9 Ni–Si (2.41 Å) bonds per nm², for the two new faces together.", "The slab's two sides differ, so its energy and stress are their means, and any pair of numbers is in the order of the terminations.", "The slab is bare and stoichiometric. A learned potential (PET-OMat) chose its cut and starting positions, from which r²SCAN relaxed it, with its middle held. A reconstruction may have been missed, and no other thickness was tried."], "caution": "The crystal's structure or ground state is in some doubt; see the notes after the results.", "structure": {"origin_choice": 2, "cell": {"a": 4.112, "c": 9.76}, "sites": [["La", "2c", 0.25, 0.25, 0.2533], ["Ni", "2c", 0.25, 0.25, 0.617], ["Cu", "2a", 0.75, 0.25, 0], ["Si", "2b", 0.75, 0.25, 0.5], ["Si", "2c", 0.25, 0.25, 0.8641]], "relaxed_in": "r²SCAN", "starting_structure": "a guess, made by putting other elements into another crystal's structure, and relaxing or resizing it with learned potentials", "slab": {"atoms": 20, "thickness_A": 19.5, "surface_cell": {"a": 4.11, "b": 4.11, "gamma": 90.0}}}, "values": {"mean_surface_energy_J_per_m2": 1.72, "work_function_eV": [4.62, 2.28], "mean_tensile_surface_stress_averaged_over_directions_N_per_m": 1.1, "outer_atoms_move_out_from_slab_middle_A": [{"Ni": -0.13}, {"La": -0.21}]}, "ground_state": {"method": "r²SCAN", "program": "dft", "energy_above_hull_meV_per_atom": 0, "magnetic_order": "none"}, "notes_on_the_results": {"notes": ["Another cut of this face gives 1.75 J/m², as the mean of its two sides.", "The remaining notes are on the crystal's structure and ground state.", "Learned potentials relaxed some other structures of this formula and put them higher, and DFT didn't calculate them, so one may still be lower."]}, "run_times": {"this_property": ["The learned potential PET-OMat, first guess at the structure, which DFT may not use (10 atoms): 11 s on 4 vCPUs (AMD EPYC).", "The learned potential PET-OMat, screening and relaxations of candidate slabs, 3 runs (at most 112 atoms): from 24 s (1 face) to 4.3 min (13 faces) on 16 vCPUs (AMD EPYC), summing to 5.6 min.", "r²SCAN relaxation in a fixed cell, 4 runs (cell with vacuum): from 14 s (20 atoms, 81 k-points, 5 steps) to 80 s (50 atoms, 28 k-points, 6 steps) on 16 vCPUs, summing to 3.0 min.", "r²SCAN single point, 8 runs: from 7 s (10 atoms, 1,372 k-points) to 96 s (40 atoms, 100 k-points, cell with vacuum) on 16 vCPUs, summing to 4.8 min.", "Together these used 3.6 vCPU-hours.", "These runs were for 4 cuts of its faces together."]}}